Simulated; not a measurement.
{"formula": "C2H5NaO6P2Zn", "space_group": "P2_1/c", "property": "point defect", "of": {"defect": "C vacancy", "site": ["C", "4e", 0.2525, 0.6078, 0.6759]}, "method": {"name": "r²SCAN+rVV10 supercell at one k-point, searched from several starting structures in PBEsol, corrected for its size, and set against HSE06's band edges", "program": "VASP 6.6.1, with our DFT code for the band edges and the permittivity, and pydefect 0.10.1 for the correction"}, "notes": ["Charges from +2 to −2 were calculated, in a supercell of 136 atoms whose images lie 9.9 Å apart. There, at one mean-value k-point, away from Γ, VASP relaxed 19 defect structures with PBEsol, and then, with r²SCAN+rVV10, the best at each charge that the defect held. A relaxation stops, often at its first step in the second functional, once it is predicted to gain under 4 meV more in the first or 8 meV in the second, and that gain is counted. One that runs out of steps may have up to 50 meV left. The size correction (after Kumagai and Oba) uses a static permittivity of 4.7 to 5.1 by axis. Of two sites it is on the one that is lowest at a charge of 0, by 0.08 eV in PBEsol. Its other charges were started only there, and on another site its levels may differ.", "Only the nearest neighbours are listed, so longer bonds may be left out.", "The remaining notes are on the crystal's structure and ground state.", "The gap in r²SCAN+rVV10 is typically 20 to 30% too narrow, by our tests."], "caution": "Some of these results are doubtful; see the notes after them.", "structure": {"cell": {"a": 5.235, "b": 16.1, "c": 9.866, "beta": 120.79}, "sites": [["Na", "4e", 0.2431, 0.1501, 0.3197], ["Zn", "4e", 0.4801, 0.6882, 0.3931], ["H", "4e", 0.0944, 0.5623, 0.5933], ["H", "4e", 0.2216, 0.6097, 0.7775], ["H", "4e", 0.2348, 0.5122, 0.9753], ["H", "4e", 0.2665, 0.1233, 0.675], ["H", "4e", 0.3825, 0.093, 0.869], ["C", "4e", 0.2525, 0.6078, 0.6759], ["C", "4e", 0.4265, 0.0842, 0.7727], ["P", "4e", 0.1563, 0.7082, 0.5811], ["P", "4e", 0.3345, 0.5231, 0.2192], ["O", "4e", 0.0152, 0.5382, 0.1723], ["O", "4e", 0.1478, 0.2355, 0.9459], ["O", "4e", 0.1476, 0.7005, 0.4231], ["O", "4e", 0.3802, 0.5425, 0.0753], ["O", "4e", 0.3987, 0.7309, 0.19], ["O", "4e", 0.4336, 0.0756, 0.1447]], "relaxed_in": "r²SCAN+rVV10", "starting_structure": "a measured one from the Crystallography Open Database"}, "values": {"stable_charges": null, "transition_levels": null, "formation_energy_with_fermi_level_at_valence_band_top_eV": null, "formation_energy_with_fermi_level_in_mid_gap_eV": null}, "ground_state": {"method": "r²SCAN+rVV10", "program": "our DFT code", "energy_above_hull_meV_per_atom": 30, "magnetic_order": "none"}, "notes_on_the_results": {"notes": ["The band edges are HSE06's, by our DFT code, 6.6 eV apart. Aligned by the mean electrostatic potential, HSE06's valence-band top lies 0.71 eV below r²SCAN+rVV10's, and its conduction-band bottom 0.47 eV above r²SCAN+rVV10's, whose gap is 5.40 eV with the supercell's settings. Unless it is said below, a deep level stays put while those edges move, so its depth changes by that edge's shift.", "The defect's levels aren't settled, since at a charge of 0 and −1 a run didn't finish or didn't settle.", "The study goes on without counting those runs of the defect, so none of the numbers below is settled. That leaves no calculated state at a charge of −1, though one there may be stable. It may lie far lower, so any formation energy below may be far too high, and any charge beyond those that were calculated is a guess. As the Fermi level rises through the gap, the defect's charge goes from +2 to 0, then −2. (+2/0) lies 0.03 eV above the valence-band top and 6.54 eV below the conduction-band bottom. It takes more than one electron at once (negative U), and there the charge +1 lies 2.14 eV higher. (0/−2) isn't settled: at a charge of −1, a state that holds its hole may be missing. Whatever that state's energy, the charges 0 and −2 cross 6.04 eV above the valence-band top and 0.54 eV below the conduction-band bottom. The charge of 0 may not be stable at all, since the state at a charge of −1 may lie lower.", "At a charge of 0, one H atom nearby moves 1.7 Å, into the empty site, and then has 1 C at 1.09 Å, while one other H atom moves 1.4 Å, and 4 atoms have between them formed 1 C–H bond of 1.09 Å and 1 H–P bond of 1.40 Å. At a charge of +2, one H atom nearby moves 1.0 Å, into the empty site, and then has 1 H at 0.77 Å, while 2 other H atoms move 0.5 to 0.6 Å, and 4 atoms have between them formed 1 H–H bond of 0.77 Å and 1 C–O bond of 1.58 Å. At a charge of −2, one H atom nearby moves 1.3 Å away from the site, and then has 1 Zn at 1.55 Å, while 2 other H atoms move 0.7 to 1.2 Å, and one H and one P have formed a bond of 1.39 Å.", "Formation energy, not settled: 0.51 eV with the Fermi level in mid-gap (0.44 eV at the valence-band top and −0.57 eV at the conduction-band bottom), with a chemical potential, counted from the element at 0 K, of 0.00 eV for C, in equilibrium with elemental C and solid CH₄ from the Materials Project. By these energies the crystal can't form from H₂ and O₂ at 1000 K and 1 bar (−0.71 eV for H and −1.10 eV for O), so, of the growths that its competing phases allow, the one that needs the least of those gases is taken, whether or not it is the best. Where the energy is below zero, the defect would form until it had moved the Fermi level. These energies put the crystal 30 meV per atom above its competing phases of other formulas, which is within the functional's error, so it is taken as level with them, which narrows the chemical potentials' range or fixes them.", "At a charge of 0 and −1 at least one starting structure didn't settle, or rearranged the whole cell, and is left out. That near the valence-band top, and at so high a charge, (+2/0) may not lie in the gap at all, given the error of the correction for the cell's size. (+2/0) lies inside r²SCAN+rVV10's own valence band, and is in the gap only if it really stays put while that edge moves to HSE06's.", "These further numbers aren't settled. With a calculated band mass of 2.9 free-electron masses, a hydrogen-like model would bind the hole at a charge of −1 by roughly 6.8 eV, though it doesn't hold for so tight an orbit."], "on_the_method": {"known_error": "This sort of defect wasn't checked systematically, but donors' levels deeper than 0.1 eV were 0.4 eV from measured ones on average, and anion vacancies' 0.6 eV; formation energies were 0.5 eV off for Schottky and Frenkel pairs, nearly all in halides, and a like calculation of neutral oxygen vacancies was 0.8 eV off."}}, "run_times": {"this_property": ["Our DFT code, r²SCAN single point, 2 runs (68 atoms): 12 s (12 k-points) and 19 s (56 k-points) on 16 vCPUs (AMD EPYC).", "Our DFT code, r²SCAN single point with band energies, 4 runs (68 atoms): from 13 s (12 k-points, bands at 10 k-points) to 31 s (30 k-points, bands at 4 k-points) on 16 vCPUs, summing to 86 s.", "Our DFT code, HSE06 single point (68 atoms, 8 k-points): 3.2 min on 32 vCPUs (Intel Xeon).", "Our DFT code, r²SCAN DFPT Γ-point phonons, permittivity and Born charges with their ground state (68 atoms, 12 k-points, further k-points of its own for the field's response): 5.5 min on 16 vCPUs (Intel Xeon).", "pydefect, finite-size charge corrections, 15 runs: 2 to 4 s each on 4 vCPUs (AMD EPYC), summing to 43 s.", "Its runs, timed or not, include those on the perfect crystal, and any on an element, but not those behind its hull of competing phases."]}}